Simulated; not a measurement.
{"about": "The threshold displacement energy is the least kinetic energy that one atom of a crystal has to be given for a defect to be left behind. It decides which ions and electrons damage the crystal in plasma etching, ion implantation and electron microscopy, and it depends strongly on the direction of the kick.", "case": "B, bonded to 3 N, in BN (hexagonal BN structure), kicked in one direction (about 3° off [−1 0 1 0], 3° from pointing at a bonded neighbour)", "series": ["Displacing B, bonded to 3 N, in BN (hexagonal BN structure), as the kick's direction (indexed in hexagonal axes) changes", "Displacing an atom A, bonded to 3 X, in crystals AX of the hexagonal BN structure, with the kick's direction fixed (about 3° off [−1 0 1 0], 3° from pointing at a bonded neighbour), as the crystal changes"], "method": "Born–Oppenheimer molecular dynamics in r²SCAN, in VASP (plane waves to 400 eV, the PAW files B_GW, N_GW_new, the Γ point alone, no spin, and Gaussian smearing of 0.1 eV), in a cell of 192 atoms at the lattice constants of r²SCAN+rVV10. One atom of the relaxed crystal is given the kick, and our own velocity Verlet integrator moves the atoms on VASP's forces. Friction on the half of the atoms that lie farthest from the kick stands in for the rest of the crystal. A trajectory ends once every atom is back on a site of its own element, though not necessarily its first one, or once the damage has stopped changing. What is left is then relaxed, and counts as damage if an atom is still out of place and the cell lies over 0.5 eV above the perfect one. The kick is raised in strides of 20%, or more while no atom gets far, and the first stride that leaves damage is halved. Where an atom first went over 1.8 bonds and came back, at under two thirds of the threshold, the kicks 9.5% on either side are tried too. This is the bulk crystal, in which the next layer stops an atom that would leave a monolayer.", "limits": "The nuclei are classical and start at rest, with no thermal or zero-point motion, which would blur the threshold. The electrons stay in their lowest state without spin, so excited states and doping play no part. The cell as a whole is neutral, though a vacancy and an interstitial in it can take opposite charges. Damage counts as lasting if it's still there at the end, however small the barrier to its healing, so much of it may not survive at room temperature. A stronger kick doesn't always leave more damage, and a narrow window of damage can be missed between the kicks that were tried, or below them.", "tests_of_the_method": "The cell's size, the friction and the rules for ending a trajectory were tested without DFT, on 180 thresholds in eight classical models of Si, diamond, SiC, GaN, CdTe, quartz and MgO, against longer runs in cells of about 4,000 atoms with no friction, and with the damage relaxed in both. Of the thresholds for any damage, 60% were the same and 86% within 20%, but 8% differed by over a factor of 1.5, and those for a vacancy and an interstitial did about as well. In the same models a search in steps of 9.5% found a lower window of damage in a tenth of the cases, a median 30% lower. The PAW files' errors at short range are from two free atoms' energy in r²SCAN, in VASP at 400 eV, less that with all electrons, in PySCF. Of 24 relaxed vacancy–interstitial pairs that were drawn at random (in Al2O3, AlN, GaAs, Ge, MgO, Si3N4, SiC, SiGe, SiO2), and run for 0.5 ps at about 250 K, 24 lasted. ", "lab_check": "In crystals of this sort these thresholds haven't been checked against measurements. In oxides, the same method's least thresholds for O came out 60% and 72% under two measured ones.", "crystal_in_r²SCAN": {"name": "BN (hexagonal BN structure)", "axes_in_which_directions_are_indexed_Å": {"a": [2.498, 0.0, 0.0], "b": [-1.249, 2.164, 0.0], "c": [0.0, 0.0, 6.498]}, "volume_per_atom_Å³": 8.78, "masses_Da": {"B": 10.81, "N": 14.01}, "shortest_distance_between_the_supercell's_images_Å": 13.0, "the_struck_atom's_bonds_Å": {"N": [1.44, 1.44, 1.44]}, "note": "The cell, and so its axes and volume, are r²SCAN+rVV10's.", "the_struck_atom's_Bader_charge": 2.22, "mean_Bader_charges": {"B": 2.21, "N": -2.22}}, "direction": {"name": "about 3° off [−1 0 1 0], 3° from pointing at a bonded neighbour", "unit_vector": [-0.849, -0.527, 0.041], "atoms_near_its_line": [{"element": "N", "ahead_Å": 1.44, "aside_Å": 0.08}, {"element": "B", "ahead_Å": 2.12, "aside_Å": 1.32}, {"element": "B", "ahead_Å": 2.2, "aside_Å": 1.18}, {"element": "N", "ahead_Å": 3.56, "aside_Å": 1.37}, {"element": "N", "ahead_Å": 3.64, "aside_Å": 1.14}, {"element": "B", "ahead_Å": 4.32, "aside_Å": 0.23}]}, "threshold_displacement_energy_in_r²SCAN": {"for_any_lasting_damage": {"eV": 37.4, "between_eV": [35.7, 39.1]}, "for_a_vacancy_and_an_interstitial": {"eV": 37.4, "between_eV": [35.7, 39.1]}, "about": "Each is the middle of the two kicks that it lies between. The second needs an empty site: one that is left over when as many sites as possible are each given an atom of their own, within 0.8 of their shortest bond, or 0.65 for an atom of another element that has a nearer site. The second is usually sought up to three times the first, or 153 eV. The first also counts switched bonds and swapped atoms, if they cost over 0.5 eV. Either counts damage among any of the crystal's elements, and not only the struck one."}, "kicks_tried_in_r²SCAN": [{"kick_eV": 11.9, "outcome": "no damage: the crystal healed", "farthest_move_of_the_struck_atom_Å": 0.51, "most_kinetic_energy_of_another_atom_eV": 6.5, "fs": 44, "steps": 31, "drift_in_energy_as_percent_of_the_kick": 0.4}, {"kick_eV": 17.2, "outcome": "no damage: the crystal healed", "farthest_move_of_the_struck_atom_Å": 0.57, "most_kinetic_energy_of_another_atom_eV": 10.3, "fs": 47, "steps": 36, "drift_in_energy_as_percent_of_the_kick": 0.1}, {"kick_eV": 20.6, "outcome": "no damage: the crystal healed", "farthest_move_of_the_struck_atom_Å": 0.61, "most_kinetic_energy_of_another_atom_eV": 12.7, "fs": 44, "steps": 35, "drift_in_energy_as_percent_of_the_kick": -0.1}, {"kick_eV": 24.8, "outcome": "no damage: the crystal healed", "farthest_move_of_the_struck_atom_Å": 0.73, "most_kinetic_energy_of_another_atom_eV": 16.2, "fs": 50, "steps": 39, "drift_in_energy_as_percent_of_the_kick": 0.0}, {"kick_eV": 29.7, "outcome": "no damage: the crystal healed", "farthest_move_of_the_struck_atom_Å": 0.9, "most_kinetic_energy_of_another_atom_eV": 20.1, "fs": 57, "steps": 45, "drift_in_energy_as_percent_of_the_kick": 0.0}, {"kick_eV": 35.7, "outcome": "no damage: the crystal healed", "farthest_move_of_the_struck_atom_Å": 0.92, "most_kinetic_energy_of_another_atom_eV": 25.1, "fs": 69, "steps": 54, "drift_in_energy_as_percent_of_the_kick": 0.2}, {"kick_eV": 39.1, "outcome": "damage (empty sites: 1 N; atoms between sites or sharing one: 1 N; atoms that are shifted, but keep their neighbours: 1 B)", "farthest_move_of_the_struck_atom_Å": 0.73, "most_kinetic_energy_of_another_atom_eV": 28.0, "stored_energy_eV": 9.31, "fs": 312, "steps": 148, "drift_in_energy_as_percent_of_the_kick": 0.0}, {"kick_eV": 42.8, "outcome": "damage (empty sites: 1 N; atoms between sites or sharing one: 2 N)", "farthest_move_of_the_struck_atom_Å": 0.75, "most_kinetic_energy_of_another_atom_eV": 31.1, "stored_energy_eV": 10.11, "fs": 189, "steps": 106, "drift_in_energy_as_percent_of_the_kick": -0.6}], "course_of_the_weakest_damaging_kick_in_r²SCAN": {"kick_eV": 39.1, "columns": ["fs", "the struck atom's distance from its site, Å", "its kinetic energy, eV", "the cell's potential energy, eV"], "rows": [[2.13, 0.53, 23.57, 14.45], [3.02, 0.68, 7.02, 24.78], [4.66, 0.72, 0.93, 10.49], [6.96, 0.6, 2.85, 11.24], [10.0, 0.4, 4.18, 18.83], [16.06, 0.31, 2.98, 25.63], [23.23, 0.6, 0.58, 24.89], [35.59, 0.69, 0.47, 28.62], [52.07, 0.34, 1.14, 23.71], [76.81, 0.55, 0.19, 22.17], [116.11, 0.26, 0.23, 18.72], [171.15, 0.43, 0.05, 17.06], [257.62, 0.32, 0.07, 13.11]], "highest_potential_energy": {"eV": 29.33, "as_percent_of_the_kick": 75, "fs": 31.7, "the_struck_atom's_distance_from_its_site_Å": 0.72}, "most_kinetic_energy_of_another_atom": {"element": "N", "eV": 28.0, "fs": 5.2}, "closest_approaches_Å": {"B–B": 1.81, "B–N": 0.84, "N–N": 1.36}, "error_of_the_PAW_files_for_two_free_atoms_that_close_as_percent_of_the_kick": {"B–N": 0.8, "N–N": 0.1}}, "what_it_leaves_in_r²SCAN": {"kick_eV": 39.1, "the_struck_atom_ends": "on its own site, 0.3 Å from its start", "empty_sites": [{"element": "N", "from_the_struck_atom's_site_Å": 1.44}], "atoms_out_of_place": 2, "those_atoms": [{"atom": "another N (number 131)", "moved_Å": 2.07, "nearest_site": "N", "from_that_site_Å": 1.51, "from_the_nearest_empty_site_or_its_periodic_image_Å": 2.52, "neighbours_Å": [["B", 1.41], ["B", 1.47], ["N", 1.51]]}, {"atom": "another B (number 160)", "moved_Å": 0.73, "nearest_site": "B", "from_that_site_Å": 0.73, "from_the_nearest_empty_site_or_its_periodic_image_Å": 1.96, "neighbours_Å": [["N", 1.41], ["N", 1.44], ["N", 1.46]], "note": "It keeps the neighbours that it started with."}], "atoms_that_took_a_like_atom's_site": 1, "stored_energy_eV": 9.31, "stored_as_percent_of_the_kick": 24}, "energies_by_method": {"about": "Single points in VASP, without spin, on the r²SCAN structures from the kick of 39.1 eV, each less the perfect cell's energy in the same method. They show how far the methods agree on the energies behind the threshold, and aren't thresholds themselves.", "potential_energy_of_its_highest_frame": {"r²SCAN": {"eV": 29.34}, "PBEsol": {"eV": 28.13, "percent_over_r²SCAN": -4.1}, "RPBE": {"eV": 28.76, "percent_over_r²SCAN": -2.0}, "HSE06": {"eV": 29.43, "percent_over_r²SCAN": 0.3}, "with_other_settings": {"r²SCAN on four k-points": {"eV": 29.36, "percent_over_r²SCAN": 0.1}, "r²SCAN at 900 eV, with the PAW files B_h_GW, N_h_GW": {"eV": 29.4, "percent_over_r²SCAN": 0.2}}, "the_methods_agree_on_its_sign": true}, "energy_stored_in_the_relaxed_damage": {"r²SCAN": {"eV": 9.31}, "PBEsol": {"eV": 8.75, "percent_over_r²SCAN": -6.0}, "RPBE": {"eV": 8.87, "percent_over_r²SCAN": -4.7}, "HSE06": {"eV": 9.4, "percent_over_r²SCAN": 0.9}, "with_other_settings": {"r²SCAN on four k-points": {"eV": 9.33, "percent_over_r²SCAN": 0.2}, "r²SCAN at 900 eV, with the PAW files B_h_GW, N_h_GW": {"eV": 9.37, "percent_over_r²SCAN": 0.6}}, "the_methods_agree_on_its_sign": true}, "spin": "In r²SCAN, a start from parallel moments on the atoms around the damage finds no lower state with spin."}, "projectiles_from_r²SCAN's_threshold_for_any_damage": {"about": "The least energy with which each could hand a free atom of this element 37.4 eV, in one head-on collision. These aren't a real ion's thresholds: it loses energy on its way in and pushes on several atoms at once, but in a compound can hand on more by way of another element's atom.", "ions_eV": {"H": 120.0, "He": 47.4, "B": 37.4, "F": 40.5, "Ar": 55.8, "As": 84.9, "Xe": 133.0}, "electron_keV": 159.0}, "structures": {"about": "Lengths are in Å, positions are Cartesian, and atoms are counted from 0.", "primitive_cell": {"symbols": ["B", "B", "N", "N"], "cell": [[2.4985, 0.0, 0.0], [-1.2492, 2.1637, 0.0], [0.0, 0.0, 6.4979]], "positions": [[0.0, 1.4425, 1.6245], [1.2492, 0.7212, 4.8734], [0.0, 1.4425, 4.8734], [1.2492, 0.7212, 1.6245]]}, "struck_atom_of_the_primitive_cell": 0, "supercell_in_primitive_vectors": [[0, 0, 2], [5, 4, 1], [-1, 4, 1]], "struck_atom_of_the_supercell": {"number": 0, "starts_at": [0.0, 1.442, 1.624]}, "supercell_after_the_kick_of_39.1_eV": {"symbols": ["B", "B", "N", "N", "B", "B", "N", "N", "B", "B", "N", "N", "B", "B", "N", "N", "B", "B", "N", "N", "B", "B", "N", "N", "B", "B", "N", "N", "B", "B", "N", "N", "B", "B", "N", "N", "B", "B", "N", "N", "B", "B", "N", "N", "B", "B", "N", "N", "B", "B", "N", "N", "B", "B", "N", "N", "B", "B", "N", "N", "B", "B", "N", "N", "B", "B", "N", "N", "B", "B", "N", "N", "B", "B", "N", "N", "B", "B", "N", "N", "B", "B", "N", "N", "B", "B", "N", "N", "B", "B", "N", "N", "B", "B", "N", "N", "B", "B", "N", "N", "B", "B", "N", "N", "B", "B", "N", "N", "B", "B", "N", "N", "B", "B", "N", "N", "B", "B", "N", "N", "B", "B", "N", "N", "B", "B", "N", "N", "B", "B", "N", "N", "B", "B", "N", "N", "B", "B", "N", "N", "B", "B", "N", "N", "B", "B", "N", "N", "B", "B", "N", "N", "B", "B", "N", "N", "B", "B", "N", "N", "B", "B", "N", "N", "B", "B", "N", "N", "B", "B", "N", "N", "B", "B", "N", "N", "B", "B", "N", "N", "B", "B", "N", "N", "B", "B", "N", "N", "B", "B", "N", "N"], "cell": [[0.0, 0.0, 12.9958], [7.4954, 8.6549, 6.4979], [-7.4954, 8.6549, 6.4979]], "positions": [[-0.15, 1.23, 1.61], [1.29, 0.72, 4.96], [0.05, 1.45, 5.01], [1.18, 0.66, 1.62], [-0.06, 1.43, 8.15], [1.26, 0.72, 11.37], [0.01, 1.44, 11.37], [1.19, 0.71, 8.15], [-1.3, 3.58, 8.13], [0.01, 2.88, 11.38], [-1.24, 3.61, 11.38], [-0.05, 2.87, 8.14], [-1.36, 3.53, 14.69], [0.03, 2.9, 17.96], [-1.22, 3.63, 17.97], [-0.15, 2.72, 14.66], [-2.55, 5.74, 8.12], [-1.24, 5.05, 11.38], [-2.49, 5.77, 11.37], [-1.3, 5.02, 8.12], [-2.58, 5.74, 14.6], [-1.23, 5.08, 17.91], [-2.48, 5.78, 17.88], [-1.34, 4.99, 14.62], [-3.8, 7.9, 8.11], [-2.48, 7.21, 11.37], [-3.73, 7.94, 11.38], [-2.55, 7.18, 8.11], [-3.82, 7.92, 14.61], [-2.48, 7.22, 17.85], [-3.74, 7.94, 17.85], [-2.57, 7.19, 14.61], [-5.08, 10.05, 8.13], [-3.72, 9.38, 11.39], [-4.97, 10.1, 11.42], [-3.82, 9.34, 8.11], [-5.05, 10.1, 14.63], [-3.74, 9.38, 17.85], [-4.99, 10.1, 17.86], [-3.81, 9.37, 14.62], [1.2, 3.6, 8.13], [2.51, 2.89, 11.38], [1.26, 3.6, 11.39], [2.46, 2.89, 8.13], [1.12, 3.5, 14.66], [2.52, 2.89, 17.9], [1.27, 3.62, 17.92], [2.4, 2.83, 14.65], [-0.05, 5.75, 8.09], [1.26, 5.04, 11.42], [0.01, 5.77, 11.4], [1.21, 5.05, 8.09], [-0.09, 5.71, 14.63], [1.27, 5.06, 17.88], [0.02, 5.79, 17.88], [1.14, 4.96, 14.66], [-1.31, 7.91, 8.07], [0.01, 7.21, 11.4], [-1.24, 7.94, 11.38], [-0.05, 7.19, 8.05], [-1.32, 7.91, 14.62], [0.02, 7.23, 17.84], [-1.24, 7.94, 17.83], [-0.08, 7.17, 14.63], [-2.58, 10.07, 8.1], [-1.23, 9.38, 11.39], [-2.48, 10.1, 11.38], [-1.33, 9.35, 8.06], [-2.56, 10.09, 14.62], [-1.24, 9.38, 17.82], [-2.49, 10.1, 17.84], [-1.31, 9.35, 14.62], [-3.79, 12.28, 14.61], [-2.49, 11.54, 17.86], [-3.74, 12.26, 17.89], [-2.55, 11.54, 14.61], [-3.85, 12.22, 21.14], [-2.48, 11.54, 24.37], [-3.73, 12.27, 24.37], [-2.59, 11.51, 21.11], [2.46, 5.78, 8.06], [3.76, 5.05, 11.45], [2.5, 5.76, 11.48], [3.72, 5.09, 8.08], [2.39, 5.71, 14.66], [3.76, 5.06, 17.86], [2.52, 5.78, 17.85], [3.65, 5.01, 14.66], [1.19, 7.92, 7.99], [2.51, 7.2, 11.5], [1.26, 7.93, 11.43], [2.46, 7.22, 7.99], [1.17, 7.89, 14.63], [2.51, 7.22, 17.83], [1.26, 7.94, 17.82], [2.41, 7.16, 14.65], [-0.09, 10.08, 8.01], [1.26, 9.38, 11.41], [0.01, 10.1, 11.41], [1.15, 9.36, 7.93], [-0.07, 10.07, 14.62], [1.26, 9.39, 17.81], [0.01, 10.1, 17.81], [1.18, 9.34, 14.62], [-1.31, 12.26, 14.61], [0.01, 11.55, 17.83], [-1.24, 12.26, 17.86], [-0.06, 11.52, 14.62], [-1.34, 12.24, 21.1], [0.01, 11.54, 24.39], [-1.23, 12.27, 24.37], [-0.09, 11.52, 21.05], [-2.52, 14.49, 14.57], [-1.24, 13.71, 17.91], [-2.48, 14.42, 17.97], [-1.3, 13.71, 14.6], [-2.59, 14.39, 21.16], [-1.24, 13.71, 24.37], [-2.48, 14.43, 24.36], [-1.34, 13.68, 21.14], [3.71, 7.97, 7.98], [5.0, 7.21, 11.51], [3.75, 7.9, 11.55], [5.01, 7.32, 8.03], [3.66, 7.89, 14.64], [5.01, 7.22, 17.85], [3.76, 7.94, 17.84], [4.92, 7.18, 14.66], [2.39, 10.1, 7.92], [3.72, 9.31, 11.14], [2.49, 10.1, 11.37], [4.58, 9.65, 9.99], [2.43, 10.06, 14.62], [3.76, 9.38, 17.85], [2.51, 10.1, 17.82], [3.68, 9.34, 14.64], [1.19, 12.24, 14.62], [2.51, 11.54, 17.84], [1.26, 12.27, 17.84], [2.44, 11.51, 14.62], [1.15, 12.25, 21.05], [2.51, 11.53, 24.37], [1.26, 12.26, 24.39], [2.39, 11.54, 21.02], [-0.05, 14.41, 14.61], [1.26, 13.71, 17.87], [0.01, 14.43, 17.91], [1.2, 13.68, 14.62], [-0.09, 14.41, 21.13], [1.26, 13.7, 24.38], [0.01, 14.43, 24.37], [1.16, 13.69, 21.09], [-1.19, 16.72, 14.57], [0.02, 15.87, 17.95], [-1.23, 16.59, 18.0], [-0.03, 15.86, 14.6], [-1.33, 16.56, 21.15], [0.01, 15.87, 24.36], [-1.24, 16.59, 24.35], [-0.08, 15.85, 21.15], [4.57, 10.2, 8.7], [6.33, 9.36, 11.48], [5.09, 10.14, 11.32], [3.64, 9.4, 7.91], [4.93, 10.06, 14.64], [6.26, 9.38, 17.86], [5.01, 10.1, 17.86], [6.18, 9.35, 14.64], [3.69, 12.22, 14.62], [5.01, 11.54, 17.87], [3.76, 12.26, 17.86], [4.94, 11.51, 14.62], [3.64, 12.27, 21.09], [5.03, 11.61, 24.41], [3.77, 12.27, 24.38], [4.87, 11.55, 21.28], [2.45, 14.38, 14.62], [3.76, 13.71, 17.87], [2.51, 14.43, 17.87], [3.7, 13.67, 14.62], [2.41, 14.42, 21.08], [3.76, 13.71, 24.38], [2.51, 14.43, 24.37], [3.66, 13.7, 21.06], [1.23, 16.54, 14.61], [2.52, 15.87, 17.89], [1.27, 16.59, 17.93], [2.46, 15.82, 14.62], [1.18, 16.58, 21.14], [2.51, 15.87, 24.36], [1.26, 16.59, 24.36], [2.42, 15.86, 21.11]]}}, "run_times": ["r²SCAN+rVV10 relaxation of the crystal's own cell in VASP (4 atoms): 203 s on 16 vCPUs (Intel Xeon).", "r²SCAN relaxation in VASP (192 atoms): 272 s on 32 vCPUs (Intel Xeon).", "a leg of a r²SCAN trajectory in VASP, 10 runs (192 atoms): 413 to 3,670 s each on 32 vCPUs (AMD EPYC, Intel Xeon).", "r²SCAN relaxation after a trajectory, in VASP, 2 runs (192 atoms): 401 to 595 s each on 32 vCPUs (AMD EPYC, Intel Xeon).", "single points in VASP (r²SCAN, PBEsol, RPBE), 3 runs (192 atoms): 154 to 157 s each on 32 vCPUs (AMD EPYC, Intel Xeon).", "single point in VASP (r²SCAN), 7 runs (192 atoms): 187 to 555 s each on 32 vCPUs (AMD EPYC, Intel Xeon).", "single points in VASP (r²SCAN, HSE06), 3 runs (192 atoms): 625 to 932 s each on 32 vCPUs (AMD EPYC).", "r²SCAN single point in VASP, with Bader's charges by critic2 (192 atoms): 228 s on 32 vCPUs (AMD EPYC)."]}